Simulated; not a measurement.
{"formula": "Ca2ZrTiSi2O10", "space_group": "P-1", "property": "effective masses", "method": {"name": "r²SCAN without spin–orbit coupling or phonons, as the bare bands' conductivity masses, averaged over each edge's carriers at 300 K", "program": "The DFT code and BoltzTraP2 26.3.1"}, "notes": ["A carrier's mass is the harmonic mean over directions.", "The distance to the next band is the least at one k-point, among the states within 0.1 eV of the edge.", "Values are capped at 50 mₑ. A heavier mass is only rough, and the interpolation's noise can make it far too light.", "Coordinates of k are in the reciprocal axes of the conventional cell.", "The remaining notes are on the crystal's structure and ground state.", "In a wide-gap oxide of Ti, V, Nb, Ta, Mo or W, the gap in r²SCAN is typically 0 to 15% below the measured edge of absorption, by our tests."], "caution": "Some of these results are doubtful; see the notes after them.", "structure": {"cell": {"a": 5.415, "b": 5.583, "c": 7.252, "alpha": 104.26, "beta": 102.65, "gamma": 106.41}, "sites": [["Ca", "2i", 0.3373, 0.6684, 0.7041], ["Zr", "1a", 0, 0, 0], ["Ti", "1b", 0, 0, 0.5], ["Si", "2i", 0.323, 0.6858, 0.2556], ["O", "2i", 0.0876, 0.9294, 0.7379], ["O", "2i", 0.0943, 0.6815, 0.3733], ["O", "2i", 0.2724, 0.3915, 0.1113], ["O", "2i", 0.323, 0.8888, 0.1289], ["O", "2i", 0.3894, 0.2396, 0.5691]], "relaxed_in": "r²SCAN", "starting_structure": "a calculated one from the Materials Project"}, "values": {"electron_mass_mₑ": 6.1, "electron_masses_by_direction_mₑ": {"along a": 2.1, "at 9° from the normal to the ab plane": "over 50", "at 10° from the normal to the ac plane": "over 50"}, "electron_density_of_states_mass_mₑ": 11, "effective_density_of_conduction_states_at_300_K_per_cm3": 8.9e+20, "conduction_bottom_at": "zone-boundary point k = (0, 0.5, 0)", "distance_to_the_next_conduction_band_eV": 0.33, "hole_mass_mₑ": 3.5, "hole_masses_by_direction_mₑ": {"at 5° from [111]": 2.2, "at 20° from [11−1]": 3.5, "at 17° from [1−10]": 9.7}, "hole_density_of_states_mass_mₑ": 5.2, "effective_density_of_valence_states_at_300_K_per_cm3": 3e+20, "valence_top_at": "zone-boundary point k = (0, 0.5, −0.5)", "distance_to_the_next_valence_band_eV": 0.06}, "ground_state": {"method": "r²SCAN", "program": "dft", "energy_above_hull_meV_per_atom": 10, "magnetic_order": "none"}, "notes_on_the_results": {"notes": ["Electrons, whose edge lies at the zone-boundary point k = (0, 0.5, 0): 2.09 mₑ along a, 110 at 9° from the normal to the ab plane and 220 at 10° from the normal to the ac plane, with a harmonic mean of 6.10. Their density-of-states mass, with all bands and valleys, is 10.8 mₑ. At the edge's own wavevector, the next band lies 0.47 eV higher. Among the states within 0.1 eV of the edge, that vertical distance falls to about 0.33 eV."], "on_the_method": {"known_error": "We have no test on bands as narrow as its electrons' and holes', whose masses depend strongly on the functional, and whose real carriers often hop as small polarons."}}, "run_times": {"this_property": ["r²SCAN single point with band energies, 5 runs (16 atoms, 60 k-points): from 11 s (bands at 186 k-points) to 20 s (bands at 320 k-points) on 16 vCPUs (AMD EPYC), summing to 75 s.", "r²SCAN single point with band energies (16 atoms, 60 k-points, bands at 1 k-point): 13 s on 4 vCPUs (AMD EPYC).", "BoltzTraP2, band interpolation and Boltzmann transport (16 atoms, 8 bands, 615 irreducible k-points): 15 s on 4 vCPUs (Intel Xeon).", "Together these used 22 vCPU-minutes."]}}